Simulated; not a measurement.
{"formula": "NaPb2YBr8", "space_group": "P2/m", "property": "electric field gradients and quadrupole couplings", "method": {"name": "r²SCAN+rVV10", "program": "dft", "known_error": "In our tests on 74 crystals, 83 quadrupole couplings of various elements lay typically 10% from the measured ones, and within 25% four times in five, though small ones can be far off."}, "notes": ["The gradients are for atoms at rest. Vzz is the tensor's principal value of largest size. A coupling is the size of eQVzz/h, for the isotope's tabulated quadrupole moment Q (Stone, IAEA, INDC(NDS)-0833, 2021). A site's number counts its element's sites in the structure's order.", "Spin–orbit coupling is left out, which can move the gradients at and beside Pb. In our tests it moved some heavy elements' by next to nothing, and Bi's in Bi₂Se₃ by over half.", "We haven't compared a gradient at Pb with measurement, so the known error doesn't cover it.", "The remaining notes are on the crystal's structure and ground state.", "The gap of a halide in r²SCAN+rVV10 is typically 25 to 35% too narrow, by our tests.", "With spin–orbit coupling a gap in r²SCAN+rVV10 is usually too narrow, so it needn't be nearer the real one than the gap without."], "caution": "Some of these results are doubtful; see the notes after them.", "structure": {"cell": {"a": 6.629, "b": 8.679, "c": 7.053, "beta": 90.45}, "sites": [["Na", "1a", 0, 0, 0], ["Pb", "2l", 0.5, 0.2445, 0.5], ["Y", "1b", 0, 0.5, 0], ["Br", "2m", 0.2472, 0, 0.6556], ["Br", "2n", 0.225, 0.5, 0.6657], ["Br", "4o", 0.2429, 0.2625, 0.1425]], "relaxed_in": "r²SCAN+rVV10", "starting_structure": "a calculated one from the Alexandria database"}, "values": {"sites": {"Na": {"Vzz_1e21_V_per_m2": 0.174, "asymmetry": 0.81, "isotope": "23Na", "quadrupole_coupling_size_MHz": 0.438, "highest_NQR_line_MHz": 0.242}, "Pb": {"Vzz_1e21_V_per_m2": 6.78, "asymmetry": 0.71}, "Y": {"Vzz_1e21_V_per_m2": -1.49, "asymmetry": 0.2}, "Br1": {"Vzz_1e21_V_per_m2": -16.9, "asymmetry": 0.08, "Vzz_axis": "at 87° to its shortest bond (to Pb)", "isotope": "79Br", "quadrupole_coupling_size_MHz": 126, "highest_NQR_line_MHz": 63.3}, "Br2": {"Vzz_1e21_V_per_m2": -13.9, "asymmetry": 0.82, "Vzz_axis": "at 78° to its shortest bond (to Y)", "isotope": "79Br", "quadrupole_coupling_size_MHz": 104, "highest_NQR_line_MHz": 57.3}, "Br3": {"Vzz_1e21_V_per_m2": 13.7, "asymmetry": 0.81, "Vzz_axis": "at 29° to its shortest bond (to Y)", "isotope": "79Br", "quadrupole_coupling_size_MHz": 102, "highest_NQR_line_MHz": 56.4}}}, "ground_state": {"method": "r²SCAN+rVV10", "program": "dft", "energy_above_hull_meV_per_atom": 35, "magnetic_order": "none"}, "notes_on_the_results": {"notes": ["By Löwdin's projections, Br1's p orbital along the axis of Vzz holds 1.94 electrons, and the two across it 1.75 each on average; Br2's p orbital along the axis of Vzz holds 1.90 electrons, and the two across it 1.76 each on average; Br3's p orbital along the axis of Vzz holds 1.72 electrons, and the two across it 1.88 each on average. These counts move charge from anions to cations, so they compare only between sites with like neighbours, and to about 0.03 electron. In our tests an imbalance of under 0.2 electron followed the gradient poorly.", "Where the asymmetry is near 1, Vzz's sign and axis say little."]}, "run_times": {"this_property": ["r²SCAN+rVV10 single point with electric field gradients (12 atoms, 96 k-points): 16 s on 16 vCPUs (Intel Xeon).", "r²SCAN+rVV10 single point (12 atoms, 96 k-points): 11 s on 16 vCPUs (Intel Xeon).", "Together these used 7.2 vCPU-minutes."]}}